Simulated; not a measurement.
{"formula": "LaMgGe", "space_group": "P4/nmm", "property": "magnetic ground state among collinear orders", "method": {"name": "r²SCAN", "program": "dft", "known_error": "On metals with no moment on V to Ni or in an f shell in our tests, it told rightly whether a magnet has a net moment or is an antiferromagnet in 4 of 7, gave moments to 7 of 18 that have no magnetic order, and made weak magnets' moments several times too large. Its competing phases and elements may have used any of our builds. Put on one zero, their energies agreed within 0.13 meV per atom in nine of ten, but about one magnetic run in fifty ended in another state."}, "notes": ["The moments are spins alone, and a site's is that within a sphere whose radius is about 0.4 of its atom's shortest bond.", "The polarisation is averaged over about 0.1 eV.", "r²SCAN can give a metal moments that are too large, or that the real one lacks, and can choose the wrong order."], "caution": "Some of these results are doubtful; see the notes after them.", "values": {"magnetic_order": "ferromagnetic", "kind_of_order_is_decided_in_this_method": true, "net_moment_μB_per_formula_unit": 0.83, "magnetisation_T": 0.13, "site_moments_μB": {"La": 0.31, "Ge": -0.04}, "spin_polarisation_at_fermi_level_percent": 14, "list_of_orders": [{"order": "parallel spins", "energy_meV_per_magnetic_atom": 0}, {"order": "spins opposed in none of the La–La pairs at 3.84 Å and all at 6.33 Å", "energy_meV_per_magnetic_atom": 18.7}, {"order": "spins opposed in 1/4 of the La–La pairs at 3.84 Å and 1/4 at 6.33 Å (0.2 μB on La)", "energy_meV_per_magnetic_atom": 49}, {"order": "no moments", "energy_meV_per_magnetic_atom": 113}]}, "structure": {"origin_choice": 2, "cell": {"a": 4.369, "c": 7.806}, "sites": [["La", "2c", 0.25, 0.25, 0.3535], ["Mg", "2a", 0.75, 0.25, 0], ["Ge", "2c", 0.25, 0.25, 0.7749]], "relaxed_in": "r²SCAN", "starting_structure": "a calculated one from the Alexandria database"}, "ground_state": {"method": "r²SCAN", "program": "dft", "energy_above_hull_meV_per_atom": 1}, "notes_on_the_results": {"notes": ["By their coarse meshes of k-points, the list's energies can be several meV off.", "This is the lowest state found from eight collinear starts. The list's distances and energies, per La, are from rougher runs with fewer k-points, on the structure relaxed from parallel spins. With the two compared states relaxed and with the full k-points, the best other state lies 16.0 meV per La higher."]}}